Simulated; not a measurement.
{"material": "Hf0.5Zr0.5O2 with Al on 18.8% of the cation sites and compensating vacancies on 4.69% of the O sites, stress-free", "series": ["Hf0.5Zr0.5O2 with 2n Al on cation sites and n anion vacancies, in a cell of 32 formula units, stress-free: the number n changes", "Fluorite oxides with 6 Al on cation sites and 3 anion vacancies, in a cell of 32 formula units, stress-free: the host changes", "Hf0.5Zr0.5O2 with 6 X on cation sites and 3 anion vacancies, in a cell of 32 formula units, stress-free: the element X changes"], "method": "Plane-wave PAW DFT in our DFT code, with static nuclei, in a neutral periodic cell of 32 formula units, Hf13Zr13Al6O61. Structures were searched with the learned potential PET-MAD, which also proposed the steps, and relaxed on r²SCAN+rVV10's forces at the k-point (¼, ¼, ¼). Values in r²SCAN, PBEsol and LDA are each relaxed again in that functional, on its own lattice, and HSE06's are single points on the r²SCAN+rVV10 structures. Energies, gaps and charges are taken on four k-points that include Γ, after a search for lower electronic states, which also tries spin in the main method, and in the others if the gap is narrow. A gap is between the last filled and the first empty level there, a defect's included. The smooth cutoff is centred at 570 eV, or 510 eV in HSE06. The cell's edges are free and its angles held. The polar phase's long axis is a, its polar and spacer layers alternate along b, and its polar axis is c. Space groups are those of the pure oxides. The starting state was tested for a plateau by relaxing its atoms further, towards 0.001 eV/Å, and then its cell if they moved, and any fall of over 0.5 meV per formula unit was kept. The reversed states and any minimum on a route weren't tested so. The cations are in one fixed quasi-random arrangement. Coordinations are Hoppe's effective ones, with their weighted bond lengths. The dopants' and vacancies' sites aren't searched again in the reversed state, so it can differ in energy.", "known_errors": ["The checks against measurements give mean differences, for r²SCAN+rVV10 unless another method is named. Our marks were set beforehand. A value's is in brackets, and changes between compositions or stresses have to be within 50% of their size, with 80% going the right way.", "The polarisation by the tetragonal route, against spontaneous ones inferred from Y-doped HfO2 films: 12% off on 3 values (mark 20%). This met our marks.", "That polarisation, against √3 times the remanent one of (111) HfO2 films with Ce, Y or Zr: 2.1 times as large on 5 values (mark 20%); the changes are 46% off; 2 of 2 go the right way. This missed our marks. A remanent value counts only the part of a film that is polar and switches.", "The steepest slope of a uniform reversal's energy against its polarisation, on the route where it's least, against the coercive fields along c of (111) HfO2 films with Ce, Y or Zr: 7.7 times as large on 5 values (mark 50%). This missed our marks. Films switch by nuclei and moving walls.", "Barriers have no measured values. Other dopants weren't checked, nor the effects of vacancies or strain.", "VASP's r²SCAN+rVV10 differs by 4% on 22 barriers (of 74 meV per formula unit on average).", "In undoped crystals, on 24 barriers (of 106 meV per formula unit on average), the differences from the RPA are 5% for r²SCAN+rVV10, 7% for r²SCAN, 5% for PBEsol, 9% for LDA and 12% for HSE06.", "The free path is searched twice, the second time harder, and the lower sound one is kept. ", "Our DFT code warns that the Berry phases' mesh is coarse, but 2×2×4 k-points changed 15 polarisations by 0.3% at most.", "Another quasi-random arrangement of the dopants changed 48 uniform barriers by 11% on average, and 37 meV per formula unit at most."], "starting_state": {"r²SCAN+rVV10": {"a_b_c_A": [5.183, 4.972, 5.062], "volume_per_cation_site_A3": 32.62, "by_element": {"Al": {"coordination": 4.5, "bond_A": 1.848, "bader_charge_e": 2.58}, "Hf": {"coordination": 6.3, "bond_A": 2.11, "bader_charge_e": 2.71}, "Zr": {"coordination": 6.6, "bond_A": 2.137, "bader_charge_e": 2.69}, "O": {"coordination": 3.0, "bond_A": 2.059, "bader_charge_e": -1.41}}, "mean_anion_shifts_from_fluorite_A": {"tetragonal_along_a": 0.344, "polar_along_c": 0.174, "antipolar_along_c": 0.314}}, "gap_eV": {"r²SCAN+rVV10": 4.32, "HSE06": 5.47}}, "uniform_reversal": {"by the tetragonal structure": {"motion": "The threefold oxygens go back through their fluorite sites, and the same layers end polar.", "no_band_to_a_reversed_state": "In r²SCAN+rVV10 the reversed state relaxed to a structure nearer to the tetragonal phase. It ended 0.43 Å rms from the pure tetragonal phase, with 8 atoms over 0.7 Å from its sites, and 20% of the way to the antipolar phase."}, "with the layers changing roles": {"motion": "The spacer layers turn polar as the polar ones turn into spacers. Halfway is the Pbcn structure, or the tetragonal one where the antipolar shift vanishes.", "no_band_to_a_reversed_state": "In r²SCAN+rVV10 the reversed state relaxed to a structure nearer to the tetragonal phase. It ended 0.43 Å rms from the pure tetragonal phase, with 9 atoms over 0.7 Å from its sites, and 27% of the way to the polar phase."}, "across the cation planes": {"motion": "The threefold oxygens go on through a plane of cations, by the Pbcm structure. That moves charge the opposite way to the other two routes.", "no_band_to_a_reversed_state": "In r²SCAN+rVV10 the reversed state distorted past our own limits for counting it as that phase, or changed its variant. It ended 0.37 Å rms from the pure polar phase, with 6 atoms over 0.7 Å from its sites, and 39% of the way to the Pbcn phase."}}, "run_times": ["tighter r²SCAN+rVV10 relaxations of the phases in our DFT code, 10 runs (93 atoms): 68 to 522 s each on 8 vCPUs (Intel Xeon).", "one route's r²SCAN+rVV10 relaxations and elastic bands in our DFT code, with starts and steps from PET-MAD, 3 runs (93 atoms): 386 to 806 s each on 8 vCPUs (AMD EPYC).", "r²SCAN+rVV10 single points in our DFT code, with a search for lower electronic states and Bader charges (93 atoms): 573 s on 16 vCPUs (AMD EPYC).", "the phases, bands and saddle relaxed again in r²SCAN, in our DFT code, with steps from PET-MAD (93 atoms): 238 s on 8 vCPUs (AMD EPYC).", "tighter r²SCAN relaxations of the phases in our DFT code (93 atoms): 202 s on 8 vCPUs (Intel Xeon).", "r²SCAN single points in our DFT code, with a search for lower electronic states (93 atoms): 119 s on 16 vCPUs (AMD EPYC).", "the phases, bands and saddle relaxed again in PBEsol, in our DFT code, with steps from PET-MAD (93 atoms): 218 s on 8 vCPUs (AMD EPYC).", "tighter PBEsol relaxations of the phases in our DFT code (93 atoms): 195 s on 8 vCPUs (Intel Xeon).", "PBEsol single points in our DFT code, with a search for lower electronic states (93 atoms): 51 s on 16 vCPUs (AMD EPYC).", "the phases, bands and saddle relaxed again in LDA, in our DFT code, with steps from PET-MAD (93 atoms): 188 s on 8 vCPUs (AMD EPYC).", "tighter LDA relaxations of the phases in our DFT code (93 atoms): 317 s on 8 vCPUs (Intel Xeon).", "LDA single points in our DFT code, with a search for lower electronic states (93 atoms): 64 s on 16 vCPUs (Intel Xeon).", "HSE06 single points in our DFT code, with a search for lower electronic states (93 atoms): 38 s on one H200.", "r²SCAN+rVV10 single points in our DFT code, with a search for lower electronic states (93 atoms): 103 s on 8 vCPUs (AMD EPYC)."]}